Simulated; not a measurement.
{"formula": "LiScAs2O7", "space_group": "C2", "property": "dielectric response", "method": {"name": "r²SCAN perturbation theory, at 0 K", "program": "our DFT code"}, "notes": ["The indices and the reflectance, at normal incidence, hold well below the gap and above the vibrations, and the polarisability is by Clausius and Mossotti's relation. A single permittivity is a mean over directions, and the single index and the reflectance follow from the mean electronic permittivity. The principal indices are listed lowest first, and the birefringence is their spread.", "Tensors have x along a and y in the plane of a and b, and a Born tensor is that of the atom at its site's listed position, with a row for each direction of the field. An element's sites are numbered in the structure's order.", "The listed frequencies are harmonic, at Γ and transverse, with each degenerate set given once, and a negative one is imaginary. Stability away from Γ wasn't calculated.", "The remaining notes are on the crystal's structure and ground state.", "The gap in r²SCAN is typically 20 to 30% too narrow, by our tests."], "caution": "Some of these results are doubtful; see the notes after them.", "structure": {"cell": {"a": 6.794, "b": 8.557, "c": 4.857, "beta": 103.97}, "sites": [["Li", "2a", 0, 0, 0], ["Sc", "2a", 0, 0.3798, 0], ["As", "4c", 0.2161, 0.7141, 0.409], ["O", "2b", 0, 0.7861, 0.5], ["O", "4c", 0.1116, 0.1957, 0.2814], ["O", "4c", 0.1755, 0.5415, 0.2506], ["O", "4c", 0.2475, 0.857, 0.1872]], "relaxed_in": "r²SCAN", "starting_structure": "a calculated one from the Materials Project"}, "values": {"static_permittivity": null, "electronic_permittivity": 3.21, "ionic_permittivity": null, "refractive_index": 1.79, "principal_refractive_indices": [1.781, 1.79, 1.802], "birefringence": 0.021, "reflectance_below_the_gap": 0.08, "electronic_polarisability_Å3_per_formula_unit": 13.9, "static_permittivity_tensor": null, "electronic_permittivity_tensor": [[3.21, 0, -0.02], [0, 3.17, 0], [-0.02, 0, 3.24]], "born_charges_e": [{"site": "Li", "mean": 1.22, "tensor": [[1.14, 0, 0.09], [0, 1.31, 0], [0.14, 0, 1.2]]}, {"site": "Sc", "mean": 4.13, "tensor": [[3.85, 0, 0.24], [0, 4.15, 0], [0, 0, 4.39]]}, {"site": "As", "mean": 3.91, "tensor": [[4.33, 0.1, -0.17], [0.42, 3.64, 0.43], [-0.04, 0.28, 3.77]]}, {"site": "O1", "mean": -1.91, "tensor": [[-3.46, 0, 0.64], [0, -1.07, 0], [0.64, 0, -1.2]]}, {"site": "O2", "mean": -1.88, "tensor": [[-1.65, 0.18, -0.64], [0.23, -1.58, 0.44], [-0.53, 0.44, -2.41]]}, {"site": "O3", "mean": -1.95, "tensor": [[-1.35, -0.43, -0.26], [-0.56, -2.68, -0.99], [-0.35, -1.02, -1.82]]}, {"site": "O4", "mean": -1.8, "tensor": [[-2.1, -0.4, 0.58], [-0.42, -1.59, 0.47], [0.53, 0.46, -1.73]]}], "infrared_active_frequencies_cm-1": [-44, 95, 124, 165, 170, 200, 209, 212, 257, 277, 279, 301, 304, 306, 347, 370, 374, 392, 407, 420, 457, 474, 521, 787, 831, 832, 853, 879, 925, 935], "permittivity_that_each_adds": null, "other_optical_frequencies_cm-1": [], "highest_polar_longitudinal_frequency_cm-1": 1007}, "ground_state": {"method": "r²SCAN", "program": "our DFT code", "energy_above_hull_meV_per_atom": 0, "magnetic_order": "none"}, "repeats": [{"of": "the dielectric response", "report": ["Where the record gives no value, any figure that this repeat has for it isn't a value either.", "VASP calculated the response to a field from finite fields, and the vibrations at Γ from displacements in r²SCAN, for the crystal as our DFT code relaxed it.", "Electronic permittivity ε∞, with the ions held: 3.16 along b, and from 3.20 to 3.24 in the plane of a and c, with a mean of 3.20. Well below the gap and above the vibrations, the mean gives a refractive index of 1.789, and the birefringence is 0.021.", "Born charges in e, as means over directions, with their range over an element's sites: Li +1.21, Sc +4.12, As +3.89, O −1.94 to −1.79.", "The static permittivity is too unsure to count as a result. A vibration at Γ is imaginary, at 48i cm⁻¹, so in r²SCAN the crystal would distort, unless zero-point motion or heat holds it. The ions' response holds only at a minimum. Moving the atoms along the vibration at 48i cm⁻¹ would lower the space group to P1. From the electrons and the real vibrations alone, the static permittivity would be 8.08 along b, and from 9.31 to 13.0 in the plane of a and c, with a mean of 10.1. That leaves out a polar vibration that came out imaginary or at zero, so a real crystal's value may be far higher for a field along that vibration's dipole.", "Optical vibrations at Γ, without the longitudinal shift, run from 48i to 918 cm⁻¹, and number 30. The lowest one's kinetic energy is 49% O and 49% Li, and the highest one's 94% O. With the field that a long polar wave brings, the highest frequency in any direction is 990 cm⁻¹, and that vibration's kinetic energy is 84% O and 14% As.", "By site, the lowest vibration's kinetic energy is 49% Li, 20% O3, 16% O1 and 11% O2.", "VASP's response to a field is on a fixed k-mesh, and unlike our DFT code's has no test of its own error. We set its finite fields up to 2.5 times as strong as those from which VASP warns of tunnelling.", "VASP gives no static permittivity. The ions' response is given only at a minimum."]}], "notes_on_the_results": {"notes": ["The static permittivity is too unsure to count as a result. A vibration at Γ is imaginary, at 44i cm⁻¹, so in r²SCAN the crystal would distort, unless zero-point motion or heat holds it. The ions' response holds only at a minimum. Moving the atoms along the vibration at 44i cm⁻¹ would lower the space group to P1. From the electrons and the real vibrations alone, the static permittivity would be 8.16 along b, and from 9.41 to 12.9 in the plane of a and c, with a mean of 10.2. That leaves out a polar vibration that came out imaginary or at zero, so a real crystal's value may be far higher for a field along that vibration's dipole.", "The lowest optical vibration's kinetic energy is 50% Li and 48% O, and the highest one's 93% O.", "By site, the lowest vibration's kinetic energy is 50% Li, 19% O3, 15% O1 and 10% O2."], "on_the_method": {"known_error": "In our tests against measurements, in r²SCAN, electronic permittivities under 5, in transition metals' compounds, were typically 10% off (4 crystals)."}}, "run_times": {"this_property": ["Our DFT code, r²SCAN DFPT Γ-point phonons, permittivity and Born charges with their ground state (11 atoms, 75 k-points, further k-points of its own for the field's response): 24 s on 16 vCPUs (AMD EPYC)."]}}